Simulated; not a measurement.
{"film": "amorphous Si₄O₅N₂", "guest": "Li", "method": "Plane-wave PAW DFT in our DFT code, at Γ, in fixed periodic cells with one added atom of the guest. Many starts were proposed by a learned potential, and r²SCAN found every structure here, with a cutoff of 330 eV, coarse grids and a held total spin. Energies are single points at those structures, with a free spin and the program's search for lower electronic states, in r²SCAN, r²SCAN+rVV10 and PBEsol at 570 eV, and in HSE06 and DD-PBE0 at 510 eV. (The cutoffs are smooth, and the program's warnings quote their upper ends, 10% higher.) Another method may prefer another site, spin or path than r²SCAN's. DD-PBE0 is PBE0 with 1/ε∞ of exact exchange, here 0.39. A full shell with a wide gap was tested for a magnetic state only in r²SCAN. There is no spin–orbit coupling, and no thermal or zero-point term. A cell's highest filled and lowest empty Kohn–Sham levels are given where they lie at the guest, shifted for its images, which can put them outside the gap.", "cells": "The film is modelled by 6 periodic cells, with no surface, which were chosen from 32 for a low energy, a wide gap and few dangling bonds. First learned NEP potentials quenched them from the melt at a median rate of about 4 K/ps and a chosen density, with springs against gas molecules, and the learned PET-MAD-S 1.6 annealed those. r²SCAN, in an earlier build of our DFT code, then aged each by keeping whichever of over 100 local disturbances lowered it, and r²SCAN+rVV10 relaxed it to zero stress. This record uses 2 of them.", "check_against_measurements": "We found no measured energy of solution or charge level to check these against. Ten ions' bonds in silica, two silicate glasses and As₂Se₃ were a mean of 3.7% from those in X-ray absorption, and mostly too long, which missed our mark of 3%. The measured ions have compensating charges nearby, which these lack, and six are in a glass of another composition.", "known_errors": "Cells scatter by a median 0.14 eV, and in 10 trials another seed's first search moved the stablest energy by a mean of 0.15 eV (each about 6% of a typical one), and at worst by 0.65 eV. In cells four times as large, 9 energies at charge +1 moved by a mean of 0.02 eV (about 1%), 16 at +2 by 0.10 eV (2%), and 10 at higher charges by 0.25 eV (5%), and at worst by 0.53 eV. About a tenth of charged sites have a potential that is centred away from the guest, and can be further off. VASP's r²SCAN, at the same structures, differed from 21 energies of solution by a mean of 0.04 eV (1.5%). A search twice as hard found a site over 0.1 eV lower for 16 of 81 charges, and ended that much higher for 3. Real films have rarer and deeper sites, and other defects, than a few small cells do, and their density may differ.", "film_alone": {"atoms_in_a_cell": {"N": 20, "O": 50, "Si": 40}, "density_g_per_cm3": 2.5, "r²SCAN_permittivity_at_Γ_as_a_median_of_three_cells": {"static": 4.71, "optical": 2.55}, "gap_at_Γ_eV": {"r²SCAN": 4.7, "r²SCAN+rVV10": 4.6, "PBEsol": 4.09, "HSE06": 5.65, "DD-PBE0": 7.7}}, "definitions": "An energy of solution is that of moving one atom from its own crystal (bcc Li, relaxed in each semilocal method on a dense mesh), or from the vacuum, to the lowest site found in a cell. Any electrons go to or from the middle of that method's gap. A real contact sets another Fermi level, and each eV higher adds the charge × 1 eV, so a negative energy needn't mean that the metal dissolves. A charge is the whole cell's, and needn't be the guest's oxidation state. Its images are corrected by Kumagai and Oba's scheme. Charges from 0 to +1 were tried. A learned potential relaxed over 100 starts in a cell, in its voids and its bonds, and at each charge r²SCAN relaxed the lowest few and some others. In cell 2 r²SCAN also started from low sites found there for Ca. The guest replaces no atom, so a slow reaction with the film could end lower. A charge has values only if r²SCAN leaves no loose electron, hole or spin in the film in at least half of the cells, though the film's own bonds may take up or give a pair of electrons. A level under 0 or over the gap lies in a band. Two of the film's atoms count as bonded up to 0.33 Å over their covalent radii's sum, unless both are Si, Ge, B or P and they share two or more N, O or C neighbours. A bond is listed as broken or made only if their distance also changes by over 0.5 Å, and a metal's contacts with metals, Si or Ge aren't listed.", "stablest_charge_at_mid-gap": {"r²SCAN": "+1", "r²SCAN+rVV10": "+1", "PBEsol": "+1", "HSE06": "+1", "DD-PBE0": "+1"}, "its_mean_energy_of_solution_eV": {"from_its_crystal": {"r²SCAN": -1.36, "r²SCAN+rVV10": -1.46, "PBEsol": -1.39}, "from_the_free_atom": {"r²SCAN": -2.94, "r²SCAN+rVV10": -3.08, "PBEsol": -3.07, "HSE06": -3.03, "DD-PBE0": -3.15}}, "references'_moments_μB": {"the_free_atom": 1.0}, "mean_charge_levels_over_the_valence_edge_eV": {"r²SCAN": {"+1/0": 2.64}, "r²SCAN+rVV10": {"+1/0": 2.63}, "PBEsol": {"+1/0": 2.69}, "HSE06": {"+1/0": 3.44}, "DD-PBE0": {"+1/0": 4.57}}, "methods_agree_on": {"the_stablest_charge": true, "the_sign_from_its_crystal": true, "the_sign_from_the_free_atom": true}, "by_charge": {"0": {"mean_from_its_crystal_eV": {"r²SCAN": -1.07, "r²SCAN+rVV10": -1.13, "PBEsol": -0.75}, "mean_from_the_free_atom_eV": {"r²SCAN": -2.64, "r²SCAN+rVV10": -2.75, "PBEsol": -2.43, "HSE06": -2.41, "DD-PBE0": -2.42}, "r²SCAN_lowest_sites": {"cell 1": {"from_its_crystal_eV": -1.12, "film's_bonds_changed": {"broken": {"Si–N": 1, "Si–O": 1}, "made": {"Si–O": 1}}, "neighbours_Å": "N 1.95, O 2.14, O 2.26", "guest's_Bader_charge_e": 0.92, "cell's_moment_μB": 1.0, "atoms_within_3.6_Å_of_the_guest_xyz": "N -0.06 -1.90 0.44; O -1.82 0.94 -0.64; O 0.47 -0.12 2.21; Si -0.05 -1.69 2.09; N -0.26 0.89 -2.76; Si -1.93 1.07 -2.29; Si -1.17 -2.99 -0.09; Si -3.13 0.86 0.35; O -2.90 -0.04 1.63; Si 1.46 0.69 3.16; O -2.67 -2.34 0.28; O 3.11 1.65 0.57"}, "cell 2": {"from_its_crystal_eV": -1.01, "film's_bonds_changed": {"broken": {"Si–N": 1}}, "neighbours_Å": "N 1.96, O 2.18, O 2.30", "guest's_Bader_charge_e": 0.92, "cell's_moment_μB": 1.0, "guest's_Hirshfeld_moment_μB": 0.01, "highest_filled_level": {"over_the_film's_valence_edge_eV": 0.4, "share_on_the_guest": 0.0}, "lowest_empty_level": {"over_the_film's_valence_edge_eV": 3.18, "share_on_the_guest": 0.01}, "atoms_within_3.6_Å_of_the_guest_xyz": "N -1.79 0.07 -0.78; O 1.08 0.60 1.80; O 1.33 1.82 -0.41; Si 1.49 2.08 1.20; O 2.14 -1.56 1.13; Si -2.00 1.26 -1.92; Si -2.93 -1.16 -0.65; Si 2.21 -0.46 2.31; O -0.62 1.54 -2.81; O 1.87 -2.76 -1.00; O 0.29 3.00 1.75; O -2.18 2.57 0.94; O -1.15 -3.26 0.66"}}}, "+1": {"mean_from_its_crystal_eV": {"r²SCAN": -1.36, "r²SCAN+rVV10": -1.46, "PBEsol": -1.39}, "mean_from_the_free_atom_eV": {"r²SCAN": -2.94, "r²SCAN+rVV10": -3.08, "PBEsol": -3.07, "HSE06": -3.03, "DD-PBE0": -3.15}, "r²SCAN_lowest_sites": {"cell 1": {"from_its_crystal_eV": -1.42, "charge_correction_in_that_eV": 0.37, "film's_bonds_changed": "none", "neighbours_Å": "N 2.05, O 2.10, O 2.42", "guest's_Bader_charge_e": 0.93, "cell's_moment_μB": 0, "atoms_within_3.6_Å_of_the_guest_xyz": "N -0.54 -1.84 0.71; O -1.78 0.94 -0.61; O 0.72 -0.31 2.29; N -0.28 0.73 -2.74; Si 0.02 -1.78 2.36; Si -2.18 -1.59 1.47; Si -1.93 0.95 -2.27; O -2.77 -0.11 1.56; Si -3.09 0.88 0.35; Si -1.29 -3.21 -0.06; O 3.13 1.45 0.73"}, "cell 2": {"from_its_crystal_eV": -1.3, "charge_correction_in_that_eV": 0.36, "film's_bonds_changed": "none", "neighbours_Å": "O 1.95, O 2.08, N 2.30, O 2.32", "guest's_Bader_charge_e": 0.92, "cell's_moment_μB": 0, "atoms_within_3.6_Å_of_the_guest_xyz": "O -1.18 0.82 1.32; O 1.09 1.59 -0.77; N -0.12 -2.10 -0.95; O 1.34 -1.37 1.31; O -1.26 -1.62 1.85; Si 1.29 -2.45 0.08; Si -1.29 -0.19 2.61; O 1.42 -0.69 -2.51; O -1.19 2.81 -0.33; Si 0.10 -1.66 -2.60; Si -1.88 2.29 1.06; Si 0.35 3.09 -0.81; Si 2.76 1.54 -0.69; N 0.15 -0.24 3.46; O 3.34 0.09 -1.02; Si 1.21 -1.49 2.94"}}}}, "notes_on_the_results": {"doubts": ["At charge 0 in cell 1, in r²SCAN, r²SCAN+rVV10, PBEsol, HSE06 and DD-PBE0, much of the spin lies in the film, away from the guest."]}, "run_times": ["the guest's starting places, by geometry alone, 2 runs: 11 s each on 4 vCPUs (AMD EPYC).", "relaxations with a learned potential, and not DFT, 8 runs (111 atoms): 6 to 35 s each on one shared H100.", "relaxations at each charge, in r²SCAN at the searches' cutoff, in our DFT code, 2 runs (111 atoms): 637 to 676 s each on 8 vCPUs (AMD EPYC).", "relaxations at each charge, in r²SCAN at the searches' cutoff, in our DFT code, 3 runs (111 atoms): 45 to 128 s each on 4 vCPUs (AMD EPYC 9755, Intel Xeon).", "single points in r²SCAN, then r²SCAN+rVV10, then PBEsol, with the search for lower states, in our DFT code, 6 runs (110 to 111 atoms): 59 to 577 s each on 8 vCPUs (AMD EPYC, Intel Xeon).", "single points in HSE06, then DD-PBE0, with the search for lower states, in our DFT code, 2 runs (110 atoms): 13 s each on one H200.", "relaxations of the film with the guest taken out, in r²SCAN at the searches' cutoff, in our DFT code, 2 runs (110 atoms): 95 to 159 s each on 4 vCPUs (AMD EPYC, Intel Xeon).", "single points in HSE06, then DD-PBE0, with the search for lower states, in our DFT code, 2 runs (111 atoms): 18 to 31 s each on one H100.", "single points in HSE06, then DD-PBE0, with the search for lower states, in our DFT code, 2 runs (111 atoms): 169 to 656 s each on 16 vCPUs (Intel Xeon).", "the free atom in r²SCAN, in our DFT code (1 atoms): 29 s on 8 vCPUs (AMD EPYC).", "the free atom in r²SCAN+rVV10, in our DFT code (1 atoms): 35 s on 8 vCPUs (AMD EPYC).", "the free atom in PBEsol, in our DFT code (1 atoms): 17 s on 8 vCPUs (AMD EPYC).", "the free atom in HSE06, in our DFT code (1 atoms): 22 s on 8 vCPUs (AMD EPYC).", "the free atom in DD-PBE0, in our DFT code (1 atoms): 51 s on 8 vCPUs (AMD EPYC).", "the guest's own crystal, relaxed in r²SCAN, in our DFT code (1 atoms): 8 s on 8 vCPUs (AMD EPYC).", "the guest's own crystal, relaxed in r²SCAN+rVV10, in our DFT code (1 atoms): 10 s on 8 vCPUs (AMD EPYC).", "the guest's own crystal, relaxed in PBEsol, in our DFT code (1 atoms): 7 s on 8 vCPUs (AMD EPYC)."]}